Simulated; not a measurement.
{"formula": "Y4IrSeS2", "space_group": "P2/m", "property": "Bader charges", "method": {"name": "r²SCAN, with Bader's analysis of the density", "program": "our DFT code", "known_error": "In our tests on over 100 crystals, our DFT code's and VASP's mean charges of an element differed by 0.01 e in the median, and by about 0.3 e at most, in perchlorates, where our DFT code's match a calculation with all the electrons."}, "notes": ["Sites are numbered by element in the order of the structure's list, and are given only where an element's atoms differ by 0.05 e or more.", "A Bader charge is not an oxidation state: in a salt it's usually smaller, and in an alloy it also counts how the atoms share the space.", "Our own script averages the atoms' charges, and gives any maximum of the density on a bond between two like atoms of a non-metal or metalloid to those atoms.", "Electrons between the atoms, as in an electride, count as an atom's unless the density has a maximum there.", "The values leave out spin–orbit coupling."], "values": {"mean_charges_e": {"Y": 1.77, "Ir": -2.41, "Se": -1.52, "S": -1.58}, "charges_of_unlike_sites_e": {"S1": -1.62, "S2": -1.53}, "mean_basin_volumes_Å3": {"Y": 15.4, "Ir": 33.9, "Se": 30.9, "S": 28.8}}, "structure": {"cell": {"a": 6.998, "b": 3.955, "c": 7.026, "beta": 108.98}, "sites": [["Y", "2m", 0.2514, 0, 0.7667], ["Y", "2n", 0.24, 0.5, 0.2321], ["Ir", "1a", 0, 0, 0], ["Se", "1f", 0, 0.5, 0.5], ["S", "1e", 0.5, 0.5, 0], ["S", "1g", 0.5, 0, 0.5]], "relaxed_in": "r²SCAN", "starting_structure": "a calculated one from the Alexandria database"}, "ground_state": {"method": "r²SCAN", "program": "our DFT code", "energy_above_hull_meV_per_atom": 45, "magnetic_order": "none"}, "run_times": {"this_property": ["Our DFT code, r²SCAN single point with Bader charges (8 atoms, 480 k-points): 10 s on 16 vCPUs (AMD EPYC)."]}}